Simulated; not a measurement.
{"formula": "ZrMn6Ge6", "space_group": "P6/mmm", "property": "surface energy and work function", "of": {"face": "(1 0 -1 0)", "terminations": ["2 Ge, with 4 Mn at 0.74 Å beneath it as cut", "ZrMn2Ge2, with 2 Ge at 1.47 Å beneath it as cut"]}, "method": {"name": "r²SCAN on a slab", "program": "dft", "known_error": "In our r²SCAN tests on four faces of Fe and Ni, work functions were 0.25 to 1.0 eV too low, and Fe's mean surface energy matched measurement; other magnets' are untested."}, "notes": ["The slab was started in the crystal's magnetic order, and no other was tried at the face.", "The surface stress is rough: in our test on one face of a metal, it went from 0.8 to 1.9 N/m with the mesh and the thickness.", "The moments are sizes, for each element's outermost atoms, however deep those lie. Each is within a sphere whose radius is about 0.4 of its atom's shortest bond, so a change in that bond at the face changes the value by that alone.", "The cut breaks 19.2 Mn–Ge (2.51 to 2.65 Å), 9.6 Mn–Mn (2.55 Å), 9.6 Zr–Mn (3.26 Å) and 7.2 Zr–Ge (2.95 Å) bonds per nm², for the two new faces together.", "The slab's two sides differ, so its energy and stress are their means, and any pair of numbers is in the order of the terminations.", "The slab is bare and stoichiometric. A learned potential (PET-OMat) chose its cut and starting positions, from which r²SCAN relaxed it, with its middle held. A reconstruction may have been missed, and no other thickness was tried.", "The remaining notes are on the crystal's structure and ground state.", "r²SCAN can give a metal moments that are too large, or that the real one lacks, and can choose the wrong order."], "structure": {"cell": {"a": 5.104, "c": 8.147}, "sites": [["Zr", "1a", 0, 0, 0], ["Mn", "6i", 0.5, 0, 0.2499], ["Ge", "2c", "1/3", "2/3", 0], ["Ge", "2d", "1/3", "2/3", 0.5], ["Ge", "2e", 0, 0, 0.3393]], "relaxed_in": "r²SCAN", "starting_structure": "a measured one from the Crystallography Open Database", "slab": {"atoms": 78, "thickness_A": 13.3, "surface_cell": {"a": 5.1, "b": 16.29, "gamma": 90.0}}}, "values": {"mean_surface_energy_J_per_m2": 1.49, "work_function_eV": [4.53, 4.21], "mean_tensile_surface_stress_averaged_over_directions_N_per_m": 0.4, "outer_atoms_move_out_from_slab_middle_A": [{"Ge": 0.02}, {"Zr": -0.18, "Mn": 0.22, "Ge": 0.04}], "moment_within_spheres_of_topmost_atoms_μB": [{"Mn": 3.12}, {"Mn": 3.95}], "their_moment_within_spheres_in_the_crystal_μB": [{"Mn": 2.44}, {"Mn": 2.44}]}, "ground_state": {"method": "r²SCAN", "program": "dft", "energy_above_hull_meV_per_atom": 4, "magnetic_order": "antiferromagnetic"}, "run_times": {"this_property": ["The learned potential PET-OMat, first guess at the structure, which DFT may not use (26 atoms): 10 s on 4 vCPUs (Intel Xeon).", "The learned potential PET-OMat, screening and relaxations of candidate slabs, 3 runs (at most 96 atoms): from 55 s (1 face) to 2.2 min (5 faces) on 16 vCPUs (AMD EPYC), summing to 4.5 min.", "r²SCAN relaxation in a fixed cell, 4 runs (spin-polarised, cell with vacuum): from 35 s (26 atoms, 64 k-points, 4 steps) to 4.7 min (78 atoms, 16 k-points, 6 steps) on 16 vCPUs (AMD EPYC), summing to 11 min.", "r²SCAN single point, 8 runs (spin-polarised): from 40 s (26 atoms, 484 k-points) to 4.1 min (78 atoms, 44 k-points, cell with vacuum) on 16 vCPUs (AMD EPYC), summing to 21 min.", "Together these used 9.8 vCPU-hours.", "These runs were for 4 cuts of its faces together."]}}